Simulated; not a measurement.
{"formula": "Cs2ZrF6", "space_group": "P-3m1", "property": "point defect", "of": {"defect": "F vacancy"}, "method": {"name": "DD-RSH-CAM supercell at one k-point, with the atoms held where r²SCAN left them after a search in PBEsol, and corrected for its size", "program": "VASP 6.6.1, with our DFT code for the band gap and the permittivities, and pydefect 0.10.1 for the correction", "known_error": "Seven anion vacancies' levels were 0.2 eV from measured ones on average."}, "notes": ["Charges from +1 to −1 were calculated, in a supercell of 54 atoms whose images lie 10.0 Å apart. There, at one mean-value k-point, away from Γ, VASP relaxed five defect structures with PBEsol, and then, with r²SCAN, the best at each charge that the defect held. A relaxation stops, often at its first step in the second functional, once it is predicted to gain under 4 meV more in the first or 8 meV in the second, and that gain is counted. One that runs out of steps may have up to 50 meV left. The size correction (after Kumagai and Oba) uses a static permittivity of 7.5 to 7.6 by axis.", "VASP then ran DD-RSH-CAM on three of the defect's structures and on the perfect cell, with the atoms held. Those are the states that were stable in r²SCAN or might become so, and the hybrid hasn't tested any other charge. The valence-band top is the perfect cell's highest level, moved by r²SCAN's step from its k-point to the true top, and the gap of 13.3 eV is DD-RSH-CAM's by our DFT code. DD-RSH-CAM's share of exact exchange falls from 100% at short range to 44% at long range, which is the inverse of the crystal's electronic permittivity, and is half way between at 0.4 Å. Where a band edge is made of d levels whose shell isn't full, DD-RSH-CAM's gap can be far too wide: by 1 to 3 eV in the monoxides from MnO to NiO (Liu et al., 2020, J. Phys.: Condens. Matter 32, 015502). In our tests it is 0.7 eV too wide in TiO₂, whose shell is empty, and in LiCoO₂, whose cobalt has no moment, it is 6.5 eV where HSE06 gives 4.2.", "The remaining notes are on the crystal's structure and ground state.", "The gap of a halide in r²SCAN is typically 25 to 35% too narrow, by our tests."], "caution": "Some of these results are doubtful; see the notes after them.", "structure": {"cell": {"a": 6.4, "c": 4.977}, "sites": [["Cs", "2d", "1/3", "2/3", 0.3023], ["Zr", "1a", 0, 0, 0], ["F", "6i", 0.1521, 0.8479, 0.7771]], "relaxed_in": "r²SCAN", "starting_structure": "a measured one from the Crystallography Open Database"}, "values": {"host_band_gap_eV": 13.3, "stable_charges": [1, 0, -1], "transition_levels": [{"charges": "+1/0", "above_valence_band_eV": 10.03, "below_conduction_band_eV": 3.27}, {"charges": "0/-1", "above_valence_band_eV": 11.72, "below_conduction_band_eV": 1.58}]}, "ground_state": {"method": "r²SCAN", "program": "our DFT code", "energy_above_hull_meV_per_atom": 0, "magnetic_order": "none"}, "notes_on_the_results": {"notes": ["As the Fermi level rises through the gap, the defect's charge goes from +1 to 0, then −1. (+1/0) lies 10.03 eV above the valence-band top and 3.27 eV below the conduction-band bottom. (0/−1) lies 11.72 eV above the valence-band top and 1.58 eV below the conduction-band bottom.", "Counting from the valence-band top, the study from r²SCAN's energies, in HSE06's gap of 9.2 eV, has (+1/0) at 7.13 eV; (0/−1) at 8.62 eV. That puts (+1/0) 2.09 eV and (0/−1) 0.60 eV below HSE06's conduction-band bottom.", "At a charge of +1, its nearest Zr (at first 2.02 Å away) moves about 0.3 Å outwards. At a charge of 0, with one unpaired electron and 89% of the atoms' spin on one Zr, its nearest Zr (at first 2.02 Å away) moves about 0.15 Å outwards. At a charge of −1, its nearest Zr (at first 2.02 Å away) moves about 0.15 Å inwards.", "In the study in r²SCAN, the last electron at a charge of −1 is bound hardly more deeply, if at all, than one that traps itself in the perfect crystal, which gains 1.42 eV with its self-interaction avoided. So it may belong or pass to the host, and that charge may not be stable.", "The remaining notes are on the crystal's structure and ground state.", "Learned potentials relaxed some other structures of this formula and put them higher, and DFT didn't calculate them, so one may still be lower."]}, "run_times": {"this_property": ["Our DFT code, r²SCAN DFPT permittivity and Born charges with their ground state (9 atoms, 60 k-points, further k-points of its own for the field's response): 12 s on 4 vCPUs (AMD EPYC).", "Our DFT code, RPA@r²SCAN dielectric matrix at one q-point with its ground state (9 atoms, 9 k-points, 736 empty bands, 150 eV screening cutoff): 14 s on 16 vCPUs (Intel Xeon).", "Our DFT code, DD-RSH-CAM single point (9 atoms, 36 k-points): 21 s on 16 vCPUs (Intel Xeon).", "Our DFT code, DD-RSH-CAM's screened stand-in single point with band energies (9 atoms, 36 k-points, bands at 2 k-points): 30 s on 16 vCPUs (Intel Xeon).", "Our DFT code, r²SCAN single point (9 atoms, 60 k-points): 10 s on 4 vCPUs (Intel Xeon).", "Our DFT code, HSE06 single point with band energies (9 atoms, 36 k-points, bands at 2 k-points): 24 s on 16 vCPUs (Intel Xeon).", "Our DFT code, r²SCAN single point with band energies (9 atoms, 150 k-points, bands at 4 k-points): 12 s on 4 vCPUs (Intel Xeon).", "Our DFT code, r²SCAN DFPT Γ-point phonons, permittivity and Born charges with their ground state (9 atoms, 60 k-points, further k-points of its own for the field's response): 15 s on 16 vCPUs (AMD EPYC).", "pydefect, finite-size charge corrections, 6 runs: 2 s each on 4 vCPUs, summing to 12 s.", "Its runs, timed or not, include those on the perfect crystal, and the semilocal search for the defect's structures."]}}